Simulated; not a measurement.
{"formula": "NaAgCl4", "space_group": "P2_1/c", "property": "refractive index and optical absorption", "method": {"name": "r²SCAN+rVV10 by independent particles, moved to HSE06's gap, without excitons, local fields, phonons or spin–orbit coupling", "program": "dft", "known_error": "In our tests on 54 crystals with direct gaps over 1.2 eV, it missed the refractive index measured below the gap by 3% on average, while Abbe numbers were about a quarter too high, and absorption near the edge was often only half the measured."}, "notes": ["Local fields would lower the index and the absorption most for light polarised perpendicular to its layers. In our tests on four layered semiconductors, that index less the one within the layers was 0.2 to 0.6 too high, so a large birefringence may be half the real one, and a small one many times too small or of the wrong sign.", "The onsets share the error of HSE06's gap. In our one test on a compound with trivalent Cu, Ag or Au, the mixed-valent AgO, HSE06's gap was a few tenths of an eV narrower than the measured one, though it often overstates other metals' gaps between d levels.", "Coordinates of k are in the reciprocal axes of the conventional cell."], "caution": "Some of these results are doubtful; see the notes after them.", "values": {"refractive_index_at_long_wavelengths": 2.26, "electronic_permittivity": 5.09, "refractive_index_at_589_nm": 3.07, "refractive_index_at_589_nm_by_polarisation": {"along b": 2.81, "nearly perpendicular to the bc plane": 3.04, "at 7° from c": 3.34}, "birefringence_at_long_wavelengths": 0.349, "birefringence_at_589_nm": 0.538, "abbe_number": null, "onset_of_direct_absorption_at_1_per_μm_eV": 2.08, "onset_above_band_gap_eV": 0.19, "onset_of_direct_absorption_at_10_per_μm_eV": 2.32, "direct_absorption_at_589_nm_per_μm": 2.3, "efficiency_of_an_ideal_solar_cell_0.5_μm_thick_by_direct_absorption_percent": 20.3}, "structure": {"cell": {"a": 6.614, "b": 4.043, "c": 12.846, "beta": 122.64}, "sites": [["Na", "2a", 0, 0, 0], ["Ag", "2d", 0.5, 0, 0.5], ["Cl", "4e", 0.0837, 0.002, 0.381], ["Cl", "4e", 0.4925, 0.6461, 0.6412]], "relaxed_in": "r²SCAN+rVV10", "starting_structure": "a calculated one from the Alexandria database"}, "ground_state": {"method": "r²SCAN+rVV10", "program": "dft", "energy_above_hull_meV_per_atom": 17, "magnetic_order": "none"}, "notes_on_the_results": {"notes": ["Every transition is moved up by 0.88 eV, which makes the least direct gap 1.89 eV, as in HSE06. That is also its band gap.", "The transition across r²SCAN+rVV10's least direct gap, at the zone-boundary point k = (0.5, 0, −1), is forbidden or nearly so: its Kane energy 2|p|²/m is under 0.01 eV. The first transition at that point whose mean Kane energy is 1 eV or more lies 2.09 eV higher.", "Some polarisation reaches 1 per μm at 2.04 eV, and at 2.29 eV all of them do, a spread of 0.25 eV. The first polarisation lies at 16° from c and the last nearly perpendicular to the bc plane, 65° apart.", "Up to 9 eV, the mean ε₂, smoothed by 0.1 eV, has peaks of 9.4 at 2.6 eV and 6.7 at 4.5 eV.", "Light of 589 nm lies above the direct gap, so the index there is the real part of a complex one, which we haven't tested and which can change fast with the wavelength. The mean index rises by 0.2954 from 656 to 486 nm, for an Abbe number of 7.0, which doesn't count, since the crystal absorbs at or near those wavelengths.", "Sunlight (AM1.5G) offers 17.3 mA/cm² above the band gap of 1.89 eV, of which a film 500 nm thick on a mirror, with no reflection at its front, absorbs 13.9. With only the radiative loss of a perfect absorber with that gap, a film's efficiency would be 20.3%.", "In hindsight, the test on AgO probably shows no error of HSE06's.", "The remaining notes are on the crystal's structure and ground state.", "At its size, the gap in r²SCAN+rVV10 is typically 20 to 40% too narrow, by our tests, and can be under half the real one."]}, "run_times": {"this_property": ["HSE06 single point with band energies (12 atoms, 72 k-points, bands at 6 k-points): 43 s on 16 vCPUs (Intel Xeon).", "r²SCAN+rVV10 single point with independent-particle optics (12 atoms, 60 k-points, 30-point k-mesh for the optics, 110 bands, k·p interpolation between the k-points): 47 s on 4 vCPUs (Intel Xeon).", "r²SCAN+rVV10 single point with independent-particle optics (12 atoms, 60 k-points, 1 k-point for the optics, 19 empty bands): 42 s on 4 vCPUs (Intel Xeon).", "Together these used 17 vCPU-minutes."]}}